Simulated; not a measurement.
{"fragment": "O", "formula": "O", "covered_by": "O*, 16 in the cell, or 10.2 a nm²", "face": "Rh(111)", "about": "Part of a network of reactions for the thermal atomic layer deposition of Rh on itself. The slab was cut from the crystal at rev-vdW-DF2's lattice (a = 3.811 Å), and is 6.6 Å thick, with its lowest 50% of atoms held. In rev-vdW-DF2's tests of this slab with Cl, CO and an adatom, a finer k-mesh than the energies' moved an energy of adsorption by up to 0.01 eV (0.6%), a wider cell (where the site was the same) by 0.04 eV (2.1%), and more held layers by 0.06 eV (3.0%), where the percentages are of those energies' mean size. The clean slab has no moment in rev-vdW-DF2, but r²SCAN+rVV10 has a magnetic state that is 3 meV an atom lower, which isn't used.", "method": "Plane-wave PAW DFT in our DFT code. rev-vdW-DF2 made the structures and vibrations, from starts that learned potentials proposed, and r²SCAN+rVV10, optB88-vdW and RPBE are single points on those structures. optB88-vdW is close kin to rev-vdW-DF2, so their agreement shows little. RPBE has no dispersion, so it binds large fragments too weakly, to the slab and to each other. A star marks what is adsorbed. Energies are electronic, with no zero-point energy unless they say so. PET-MAD ran with D3 dispersion. The slab is Rh100, with its lowest 50 atoms held, in a cell of 1.57 nm² by 20 Å, with a dipole correction. Its k-mesh is 2×2 shifted for structures and 3×3 for energies, which are extrapolated from a Gaussian smearing of 0.2 eV. Each energy had a search for lower electronic states. rev-vdW-DF2's also tested for a magnet, and the other methods have spin only where it found one. In a bond or a structure the slab's atoms are marked (s) and the layer's (l), and z is from the slab's highest atom under the layer alone. Atoms count as bonded within 1.22 times the sum of their covalent radii plus 0.1 Å, and hollows of different stacking aren't told apart. Wavenumbers are with the slab held still, so by the reduced mass the stretch of a bond to one of its atoms is too low, by up to about half where that atom is much the lighter. The layer is held still too, so the stretch of a heavy atom's bond to one of its light atoms can be several times too low. The layer's copies are spectators, and whatever the equation names is added to them. Every structure has that same count, which stay whole on the slab but are arranged anew, and its energy is taken against the layer alone, as its own search arranged it, which needn't be the lowest way. What is added can squeeze the spectators into the rest of a small cell, which can cost more than on a wide face at this coverage. Only a metal atom that is added, bare or in a complex, may bond to spectators, and not if one of its ligands is their like. Any other bond to one counts as another species, and so as another step. Whether such a layer would form, or last at a process's temperature, isn't tested here.", "the_layer_alone_in_rev-vdW-DF2": {"copies_by_their_bonds": {"O to 3 Rh": 16}}, "known_errors": ["Against 9 binding energies of H, O and small molecules on Ru, Rh and Ir, derived from measurements, the mean absolute error was 0.33 eV (29% of the mean size) in rev-vdW-DF2, 0.49 (43%) in r²SCAN+rVV10, 0.33 (29%) in optB88-vdW and 0.29 (25%) in RPBE. In rev-vdW-DF2, all of them were too strong. RPBE's error is mostly that of NH₃ and two alkanes, which it binds too weakly or not at all. In rev-vdW-DF2, 7 differences between them of over 0.2 eV (0.61 on average) were 25% off, and 100% had the right sign. So rev-vdW-DF2 missed our pass mark (0.2 eV and 25%, with differences under 50% off and 85% right in sign). Trends between faces are barely tested. No measured case had a halogen, a precursor or a large ligand, or was on Mo or a compound.", "That check is of clean faces. Among spectators only two values were checked, water's binding among O on Ru and CO's barrier to burning among O on Rh (with 0.44 of a layer, against the measured 0.5), and the mean absolute error was 0.18 eV (20% of the mean size) in rev-vdW-DF2, 0.33 (37%) in r²SCAN+rVV10, 0.18 (21%) in optB88-vdW and 0.27 (30%) in RPBE. These are too few for a pass.", "A lower arrangement may exist. A fragment that is no step's reactant has seldom had such a start.", "Of 161 random states and tops on covered faces, a search twice as long from another seed found one lower by over 0.1 eV for 29 (18%), by 1.12 eV at most, and only a higher one for 25. It found one for 1 of the 2 that had none.", "In 14 random cases with no spin in the narrower cells, VASP's r²SCAN+rVV10 gave the saddles' heights over their two ends within 0.008 eV of this program's on average (1.0% of their mean size), and 0.04 eV at worst."], "search": "The learned potential PET-MAD relaxed 56 starts, and then 32 changes to the lowest. Some were set aside, as it bonded to a spectator (1 start). Another learned potential relaxed the lowest again. DFT relaxed 5 of the proposed structures.", "reaction": "H2O(g) → O* + H2(g)", "its_energy_eV": {"covered": {"rev-vdW-DF2": 1.14, "r²SCAN+rVV10": 1.0, "optB88-vdW": 1.11, "RPBE": 1.67, "range": "0.67 eV, 54% of their mean size (0.14 eV without RPBE)", "signs": "agree"}, "clean": {"rev-vdW-DF2": 0.21, "r²SCAN+rVV10": 0.17, "optB88-vdW": 0.16, "RPBE": 0.61}}, "rise_from_the_clean_face_eV": {"rev-vdW-DF2": 0.93, "r²SCAN+rVV10": 0.84, "optB88-vdW": 0.96, "RPBE": 1.06, "range": "0.22 eV, 23% of their mean size (0.12 eV without RPBE)", "signs": "agree"}, "in_rev-vdW-DF2": {"bonded": "O to 3 Rh", "bonded_on_the_clean_face": "O to 3 Rh", "bonds_to_the_slab_Å": {"O1–Rh(s)": [1.98, 1.98, 1.99]}, "bader_charge_e": -0.68, "work_function_eV": {"the_layer_alone": 6.56, "with_it": 6.64}, "wavenumbers_cm-1": "424 427 521", "to_the_nearest_spectators_Å": ["O1–O(l) 2.84", "O1–O(l) 2.88", "O1–O(l) 3.01"], "structure_Å": "O1 0.00 0.00 1.09; Rh(s) 0.12 -1.52 -0.18; Rh(s) -1.26 0.84 -0.18; Rh(s) 1.43 0.85 0.00; O(l) 1.32 2.52 1.08; O(l) 2.88 0.03 1.06; O(l) 0.17 -3.01 1.14"}, "notes": ["Some of the clean face's values are from a cell of another width."], "run_times": ["a search for a fragment's layers with the learned potential PET-MAD (133 atoms): 1,316 s on 16 vCPUs (AMD EPYC).", "anneals by molecular dynamics, and relaxations with a learned potential, and not DFT (116 atoms): 147 s on one shared H100.", "relaxations with a learned potential, and not DFT, 2 runs (116 to 117 atoms): 1 s each on one shared H100.", "rev-vdW-DF2 relaxation of a slab in our DFT code, 9 runs (116 to 117 atoms): 77 to 122 s each on 16 vCPUs (AMD EPYC, Intel Xeon).", "rev-vdW-DF2 single point on a slab in our DFT code, with a search for lower electronic states, 4 runs (116 to 117 atoms): 39 to 717 s each on 16 vCPUs (AMD EPYC).", "a search for a fragment's poses with the learned potential PET-MAD (101 atoms): 51 s on 16 vCPUs (AMD EPYC).", "a search for a fragment's poses among spectators with the learned potential PET-MAD (117 atoms): 120 s on 16 vCPUs (AMD EPYC).", "r²SCAN+rVV10 single point on a slab in our DFT code, with a search for lower electronic states, 2 runs (116 to 117 atoms): 320 to 419 s each on 16 vCPUs (AMD EPYC).", "optB88-vdW single point on a slab in our DFT code, with a search for lower electronic states, 2 runs (116 to 117 atoms): 92 to 119 s each on 16 vCPUs (AMD EPYC).", "RPBE single point on a slab in our DFT code, with a search for lower electronic states, 2 runs (116 to 117 atoms): 67 to 91 s each on 16 vCPUs (AMD EPYC).", "rev-vdW-DF2 force constants of an adsorbate by finite differences in our DFT code (117 atoms): 284 s on 16 vCPUs (AMD EPYC)."]}